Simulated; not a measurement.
{"step": "SiCH3* + H* → CH4* + Si*", "face": "tetragonal MoSi₂(112)", "about": "Part of a network of reactions for the thermal atomic layer deposition of MoSi2 on itself. The slab was cut from the crystal at rev-vdW-DF2's lattice (a = 3.215, c = 7.867 Å), and is 8.3 Å thick, with its lowest 57% of atoms held and Si outermost. In rev-vdW-DF2 it had the lowest surface energy of 19 endings of 9 low-index faces that aren't polar, each in its smallest cell, at chemical potentials midway between those of the film's equilibria with its two neighbouring solids. In rev-vdW-DF2's tests of this slab with Cl, CO and an adatom, a finer k-mesh than the energies' moved an energy of adsorption by up to 0.02 eV (1.8%), a wider cell (where the site was the same) by 0.03 eV (2.3%), and more held layers by 0.09 eV (7.4%), where the percentages are of those energies' mean size. Its outer atoms shift off their symmetric places, in patterns that lie within 0.02 eV a cell of one another. The film is taken to be this form of the crystal, though it may grow in another, or be amorphous.", "method": "Plane-wave PAW DFT in our DFT code. rev-vdW-DF2 made the structures and vibrations, from starts that learned potentials proposed, and r²SCAN+rVV10, optB88-vdW and RPBE are single points on those structures. optB88-vdW is close kin to rev-vdW-DF2, so their agreement shows little, and RPBE has no dispersion, so it binds large fragments too weakly. A star marks what is adsorbed. Each fragment is alone in its cell on a clean face, where a film that grows is crowded and rough. Energies are electronic, with no zero-point energy unless they say so. The slab is Mo24Si60, with its lowest 48 atoms held, in a cell of 1.24 nm² by 25 Å, with a dipole correction. Its k-mesh is 2×2 shifted for structures and 3×3 for energies, which are extrapolated from a Gaussian smearing of 0.2 eV. Each energy had a search for lower electronic states. rev-vdW-DF2's also tested for a magnet, and the other methods have spin only where it found one. Wavenumbers are with the slab held still, so by the reduced mass the stretch of a bond to one of its atoms is too low, by up to about half where that atom is much the lighter. Reactants and products are each at their lowest found, and apart, from runs that aren't among those timed here. Atoms count as bonded within 1.22 times the sum of their covalent radii plus 0.1 Å, and hollows of different stacking aren't told apart.", "search": "The learned potential PET-MAD began 18 scans and 40 guesses with the bonds half made, and refined the lowest, which it also tried at 24 other places. Another learned potential climbed from 32 copies of the lowest tops. DFT tried 3 of the lowest paths, and a lower one may exist. Moves between sites and conformers are taken to be faster than the step. One calculator jumped between all these structures, which is the likely cause of any warning on its trajectory's energy.", "known_errors": ["Against 15 barriers of small molecules on Ru, Rh, Ir and NiAl, derived from measurements (three are those of functionals that match molecular beams, one of them RPBE), the mean absolute error was 0.41 eV (46% of the mean size) in rev-vdW-DF2, 0.50 (55%) in r²SCAN+rVV10, 0.35 (39%) in optB88-vdW and 0.16 (18%) in RPBE. On average rev-vdW-DF2 put the 7 from the gas 0.56 eV (77%) too low, the 5 splittings on the surface 0.29 eV (31%) too low and the 3 recombinations 0.28 eV (22%) too high. In rev-vdW-DF2, 29 differences between them of over 0.2 eV (0.87 on average) were 58% off, and 86% had the right sign. So rev-vdW-DF2 missed our pass mark (0.2 eV and 25%, with differences under 50% off and 85% right in sign). RPBE met it. Trends between faces are barely tested. No measured case had a halogen, a precursor or a large ligand, or was on Mo or a silicide.", "A random 162 steps were searched again on PET-MAD alone, about three times as hard and from another seed. In rev-vdW-DF2 its top was over 0.1 eV lower (about 14% of a typical barrier) in 24, and that much higher in 11. Only 10 of the lower ones were converged saddles that lead to the products, and those were at most 0.5 eV lower.", "As a test of the program alone, VASP made r²SCAN+rVV10 single points on the same structures for 1099 steps of smaller fragments without spin. Its barriers differed from our DFT code's by a mean 0.004 eV (0.6% of their mean size), and by at most 0.03."], "outcome": "The top is a saddle that was converged on DFT's forces, with a negative curvature along its mode. DFT relaxations from its two sides gave the structures before and after it. Those could stop at 0.05 eV/Å, so either may be a shelf and no true minimum.", "top_above_the_reactants_eV": {"rev-vdW-DF2": 2.17, "r²SCAN+rVV10": 2.44, "optB88-vdW": 2.24, "RPBE": 2.14, "range": "0.30 eV, 13% of their mean size (0.27 eV without RPBE)"}, "reaction_energy_eV": {"rev-vdW-DF2": 0.36, "r²SCAN+rVV10": 0.6, "optB88-vdW": 0.34, "RPBE": 0.22, "range": "0.38 eV, 100% of their mean size (0.26 eV without RPBE)", "signs": "agree"}, "rates": {"about": "By transition-state theory, at kT/h over the highest in free energy of the top and the two sides, with no tunnelling, diffusion or count of equivalent paths. Where two fragments meet, a constant is per site, and is to be multiplied by both coverages. The adsorbate's atoms vibrate harmonically on a rigid slab, with imaginary modes and those under 50 cm⁻¹ raised to that, which understates the entropy of what is loosely bound.", "°C": [200, 300, 400], "forward": {"rev-vdW-DF2_zero_point_change_to_the_top_eV": -0.09, "rev-vdW-DF2_prefactor_over_the_top_at_300_°C_per_s": "1.6e+13", "log10_rate_constant_per_s": {"rev-vdW-DF2": [-9.0, -5.1, -2.3], "r²SCAN+rVV10": [-11.9, -7.5, -4.4], "optB88-vdW": [-9.8, -5.7, -2.8], "RPBE": [-8.7, -4.8, -2.1], "range": [3.2, 2.7, 2.3], "range_without_RPBE": [2.9, 2.4, 2.1]}}, "backward": {"rev-vdW-DF2_zero_point_change_to_the_top_eV": -0.13, "rev-vdW-DF2_prefactor_over_the_top_at_300_°C_per_s": "2.3e+10", "log10_rate_constant_per_s": {"rev-vdW-DF2": [-7.4, -4.4, -2.2], "r²SCAN+rVV10": [-7.9, -4.7, -2.5], "optB88-vdW": [-8.4, -5.2, -2.9], "RPBE": [-8.7, -5.4, -3.1], "range": [1.3, 1.0, 0.9], "range_without_RPBE": [1.0, 0.8, 0.7]}}}, "in_rev-vdW-DF2": {"apart": {"SiCH3*": "Si to 1 Mo and 4 Si", "H*": "H to 1 Si", "CH4*": "no bond to the slab", "Si*": "Si to 1 Mo and 4 Si"}, "along_the_path": {"before": {"eV_against_the_top_on_the_structures_mesh": -2.15, "parting_C1–Si5_Å": 1.9, "forming_C1–H6_Å": 3.05, "bonded": "Si to 2 Mo and 4 Si; H to 1 Si"}, "top": {"eV_against_the_top_on_the_structures_mesh": 0.0, "parting_C1–Si5_Å": 2.32, "forming_C1–H6_Å": 1.4, "bonded": "Si to 2 Mo and 4 Si; H to 1 Si"}, "after": {"eV_against_the_top_on_the_structures_mesh": -1.81, "parting_C1–Si5_Å": 4.33, "forming_C1–H6_Å": 1.1, "bonded": "Si to 1 Mo and 4 Si"}}, "at_the_top": {"bonds_to_the_slab_Å": {"Si5–Si(s)": [2.37, 2.44, 2.54, 2.8], "Si5–Mo(s)": [2.82, 3.01], "H6–Si(s)": [1.83]}, "own_bonds_Å": {"C1–H2": 1.1, "C1–H3": 1.1, "C1–H4": 1.1, "C1–Si5": 2.32, "C1–H6": 1.4}, "bader_charge_e": -0.08, "bader_charges_e": {"C1": -0.31, "H2": 0.04, "H3": 0.04, "H4": 0.05, "Si5": 0.13, "H6": -0.03}, "work_function_eV": {"clean": 4.58, "with_it": 4.26}, "d_band_centre_of_the_bonded_atoms_when_clean_eV": -0.28, "largest_move_of_a_slab_atom_Å": 0.62, "wavenumbers_cm-1": "1376i 77 118 124 135 271 277 405 515 711 1011 1115 1337 1375 1454 2889 2948 3043", "structure_Å": "C1 0.00 0.00 2.61; H2 0.89 -0.64 2.75; H3 0.16 0.95 3.13; H4 -0.83 -0.57 3.05; Si5 0.78 0.02 0.42; H6 -0.91 0.47 1.65; Si(s) 0.83 -0.14 -1.94; Mo(s) 3.20 -0.88 -1.12; Mo(s) 0.05 2.26 -1.13; Si(s) -0.81 -1.73 -0.48; Si(s) 2.51 1.55 -0.41; Si(s) -1.82 1.01 0.16"}}, "doubts": ["Some of these results are doubtful; see the notes after them."], "notes_on_the_results": {"doubts": ["SiCH3* moves distant atoms of the slab by up to 0.42 Å, so its energy may include a change of the face itself.", "The top moves distant atoms of the slab by up to 0.41 Å, so its energy may include a change of the face itself."]}, "run_times": ["a search for a fragment's poses with the learned potential PET-MAD (89 atoms): 188 s on 16 vCPUs (AMD EPYC).", "a search for a step's saddles with the learned potential PET-MAD (90 atoms): 902 s on 16 vCPUs (Intel Xeon).", "rev-vdW-DF2 search for a saddle and its ends in our DFT code, with the learned potential PET-MAD choosing the steps (90 atoms): 1,308 s on 16 vCPUs (AMD EPYC).", "rev-vdW-DF2 relaxation of a slab in our DFT code (84 atoms): 23 s on 16 vCPUs (AMD EPYC).", "rev-vdW-DF2 single point on a slab in our DFT code, with a search for lower electronic states, 3 runs (84 to 90 atoms): 16 to 306 s each on 16 vCPUs (AMD EPYC).", "r²SCAN+rVV10 single point on a slab in our DFT code, with a search for lower electronic states, 2 runs (84 to 90 atoms): 92 to 129 s each on 16 vCPUs (AMD EPYC).", "optB88-vdW single point on a slab in our DFT code, with a search for lower electronic states, 2 runs (84 to 90 atoms): 29 to 44 s each on 16 vCPUs (AMD EPYC).", "RPBE single point on a slab in our DFT code, with a search for lower electronic states, 2 runs (84 to 90 atoms): 35 to 41 s each on 16 vCPUs (AMD EPYC).", "searches for saddles and their ends with a learned potential, and not DFT (90 atoms): 16 s on one shared H100.", "rev-vdW-DF2 force constants of an adsorbate by finite differences in our DFT code (90 atoms): 498 s on 16 vCPUs (AMD EPYC)."]}